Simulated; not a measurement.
{"step": "Ir(hfac)(CO)2* → Ir(CF3C(O)CC(CF3)O)(CO)2* + H*", "covered_by": "Si*, 12 in the cell, or 7.4 a nm²", "abbreviations": {"hfac": "hexafluoroacetylacetonate, C5HO2F6"}, "face": "Ir(111)", "about": "Part of a network of reactions for the thermal atomic layer deposition of Ir on itself. The slab was cut from the crystal at rev-vdW-DF2's lattice (a = 3.859 Å), and is 11.1 Å thick, with its lowest 67% of atoms held. In rev-vdW-DF2's tests of this slab with Cl, CO and an adatom, a finer k-mesh than the energies' moved an energy of adsorption by up to 0.02 eV (1.0%), a wider cell (where the site was the same) by 0.05 eV (2.3%), and more held layers by 0.06 eV (2.9%), where the percentages are of those energies' mean size.", "method": "Plane-wave PAW DFT in our DFT code. rev-vdW-DF2 made the structures and vibrations, from starts that learned potentials proposed, and r²SCAN+rVV10, optB88-vdW and RPBE are single points on those structures. optB88-vdW is close kin to rev-vdW-DF2, so their agreement shows little. RPBE has no dispersion, so it binds large fragments too weakly, to the slab and to each other. A star marks what is adsorbed. Energies are electronic, with no zero-point energy unless they say so. PET-MAD ran with D3 dispersion. The slab is Ir150, with its lowest 100 atoms held, in a cell of 1.61 nm² by 30 Å, with a dipole correction. Its k-mesh is 2×2 shifted for structures and 3×3 shifted for energies, which are extrapolated from a Gaussian smearing of 0.2 eV. Each energy had a search for lower electronic states. rev-vdW-DF2's also tested for a magnet, and the other methods have spin only where it found one. In a bond or a structure the slab's atoms are marked (s) and the layer's (l), and z is from the slab's highest atom under the layer alone. Atoms count as bonded within 1.22 times the sum of their covalent radii plus 0.1 Å, and hollows of different stacking aren't told apart. Wavenumbers are with the slab held still, so by the reduced mass the stretch of a bond to one of its atoms is too low, by up to about half where that atom is much the lighter. The layer is held still too, so the stretch of a heavy atom's bond to one of its light atoms can be several times too low. The layer serves as the surface. Its atoms stay near their places in the lowest arrangement found in which all touch the slab, and none of the slab's moves by over about 1.8 Å. Each energy is taken against that layer alone. Whatever the equation names is added to the whole layer. Whether such a layer would form, or last at a process's temperature, isn't tested here. Each reactant and product is at its lowest found, in a cell of its own with the whole layer.", "the_layer_alone_in_rev-vdW-DF2": {"copies_by_their_bonds": {"Si to 3 Ir": 12}, "contacts_of_bonding_length_between_copies": {"Si–Si": 10}}, "search": "The learned potential PET-MAD began 18 scans and 40 guesses with the bonds half made, and refined the lowest. DFT tried 1 of its lowest paths, and a lower one may exist. Moves between sites are taken to be faster than the step.", "known_errors": ["Against 15 barriers of small molecules on Ru, Rh, Ir and NiAl, derived from measurements (three are those of functionals that match molecular beams, one of them RPBE), the mean absolute error was 0.41 eV (46% of the mean size) in rev-vdW-DF2, 0.50 (55%) in r²SCAN+rVV10, 0.35 (39%) in optB88-vdW and 0.16 (18%) in RPBE. On average rev-vdW-DF2 put the 7 from the gas 0.56 eV (77%) too low, the 5 splittings on the surface 0.29 eV (31%) too low and the 3 recombinations 0.28 eV (22%) too high. In rev-vdW-DF2, 29 differences between them of over 0.2 eV (0.87 on average) were 58% off, and 86% had the right sign. So rev-vdW-DF2 missed our pass mark (0.2 eV and 25%, with differences under 50% off and 85% right in sign). RPBE met it. Trends between faces are barely tested. No measured case had a halogen, a precursor or a large ligand, or was on Mo or a silicide.", "In all 26 whole reactions that were checked against tabulated enthalpies (of metal halides, carbonyls and RuO₄), all four methods put the way from the gaseous precursor to the film too far uphill, by a mean 1.6 to 1.9 eV a molecule (47% to 57% of the mean size). Their spread doesn't show this error, and how it's shared among the steps is unknown.", "That check is of clean faces. Among spectators only two values were checked, water's binding among O on Ru and CO's barrier to burning among O on Rh (with 0.44 of a layer, against the measured 0.5), and the mean absolute error was 0.18 eV (20% of the mean size) in rev-vdW-DF2, 0.33 (37%) in r²SCAN+rVV10, 0.18 (21%) in optB88-vdW and 0.27 (30%) in RPBE. These are too few for a pass.", "A lower arrangement may exist. A fragment that is no step's reactant has seldom had such a start.", "Of 161 random states and tops on covered faces, a search twice as long from another seed found one lower by over 0.1 eV for 29 (18%), by 1.12 eV at most, and only a higher one for 25. It found one for 1 of the 2 that had none.", "In 14 random cases with no spin in the narrower cells, VASP's r²SCAN+rVV10 gave the saddles' heights over their two ends within 0.008 eV of this program's on average (1.0% of their mean size), and 0.04 eV at worst."], "outcome": "The top is a saddle that was converged on DFT's forces, with a negative curvature along its mode. DFT relaxations from its two sides gave the structures before and after it. Those could stop at 0.05 eV/Å, so either may be a shelf and no true minimum.", "top_above_the_reactants_eV": {"covered": {"rev-vdW-DF2": 1.97, "r²SCAN+rVV10": 2.12, "optB88-vdW": 2.04, "RPBE": 1.87, "range": "0.25 eV, 12% of their mean size (0.15 eV without RPBE)"}, "clean": {"rev-vdW-DF2": 1.06, "r²SCAN+rVV10": 1.05, "optB88-vdW": 1.18, "RPBE": 1.0}}, "top_above_the_free_molecule_eV": {"covered": {"rev-vdW-DF2": -1.44, "r²SCAN+rVV10": -2.26, "optB88-vdW": -1.44, "RPBE": 0.62, "range": "2.88 eV, 200% of their mean size (0.82 eV without RPBE)", "signs": "differ, but only by RPBE's"}, "clean": {"rev-vdW-DF2": -1.79, "r²SCAN+rVV10": -2.57, "optB88-vdW": -1.66, "RPBE": 0.93}}, "rise_of_the_top_from_the_clean_face_eV": {"rev-vdW-DF2": 0.35, "r²SCAN+rVV10": 0.31, "optB88-vdW": 0.22, "RPBE": -0.32, "range": "0.67 eV, 223% of their mean size (0.13 eV without RPBE)", "signs": "differ, but only by RPBE's"}, "rates": {"about": "By transition-state theory, at kT/h over the highest in free energy of the top and the two sides, with no tunnelling, diffusion or count of equivalent paths. Where two fragments meet, a constant is per site, and is to be multiplied by both coverages. The adsorbate's atoms vibrate harmonically on a rigid slab, with imaginary modes and those under 50 cm⁻¹ raised to that, which understates the entropy of what is loosely bound. They leave out the layer's own vibrations and the entropy of its arrangements. The products apart have no energy here, so no rise to them is counted.", "°C": [200, 300, 400], "forward": {"rev-vdW-DF2_zero_point_change_to_the_top_eV": -0.22, "rev-vdW-DF2_prefactor_over_the_top_at_300_°C_per_s": "3.1e+13", "log10_rate_constant_per_s": {"rev-vdW-DF2": [-5.3, -1.9, 0.5], "r²SCAN+rVV10": [-6.8, -3.2, -0.6], "optB88-vdW": [-6.0, -2.5, 0.0], "RPBE": [-4.2, -1.0, 1.2], "range": [2.6, 2.2, 1.8], "range_without_RPBE": [1.5, 1.3, 1.1]}}, "from_the_gas": {"about": "Of an ideal gas that is trapped at every collision, and then either leaves or takes this step, on 15 sites a nm².", "collisions_per_site_and_s_at_10_Pa": [3800.0, 3400.0, 3200.0], "log10_chance_per_collision": {"rev-vdW-DF2": [0.0, 0.0, 0.0], "r²SCAN+rVV10": [0.0, 0.0, 0.0], "optB88-vdW": [0.0, 0.0, 0.0], "RPBE": [-11.0, -10.2, -9.5], "range": [11.0, 10.2, 9.5], "range_without_RPBE": [0.0, 0.0, 0.0]}}}, "in_rev-vdW-DF2": {"apart": {"Ir(hfac)(CO)2*": "Ir to 1 Si; C to 1 Si (×2); O to 1 Si"}, "along_the_path": {"before": {"eV_against_the_top_on_the_structures_mesh": -2.0, "parting_C8–H9_Å": 1.1, "bonded": "Ir to 1 Si; C to 1 Si (×2); O to 1 Si"}, "top": {"eV_against_the_top_on_the_structures_mesh": 0.0, "parting_C8–H9_Å": 1.81, "bonded": "Ir to 1 Si; C to 1 Si (×2); O to 1 Si"}, "after": {"eV_against_the_top_on_the_structures_mesh": -1.04, "parting_C8–H9_Å": 3.77, "bonded": "Ir to 1 Si; C to 1 Si (×2); H to 1 Si; O to 1 Si"}}, "at_the_top": {"bonds_to_the_slab_Å": {"Ir1–Si(l)": [2.4], "C7–Si(l)": [2.07], "C8–Si(l)": [1.81], "O11–Si(l)": [1.64]}, "own_bonds_Å": {"Ir1–C2": 1.87, "C2–O3": 1.15, "Ir1–C4": 1.95, "C4–O5": 1.15, "Ir1–O6": 2.0, "O6–C7": 1.39, "C7–C8": 1.53, "Ir1–C10": 2.17, "C8–C10": 1.52, "C10–O11": 1.44, "C10–C12": 1.55, "C12–F13": 1.35, "C12–F14": 1.35, "C12–F15": 1.35, "C7–C16": 1.54, "C16–F17": 1.36, "C16–F18": 1.34, "C16–F19": 1.36}, "bader_charge_e": -2.76, "bader_charges_e": {"Ir1": 0.47, "C2": 0.97, "O3": -1.09, "C4": 1.01, "O5": -1.08, "O6": -0.98, "C7": 0.14, "C8": -0.83, "C10": 0.34, "O11": -1.34, "C12": 1.75, "F13": -0.63, "F14": -0.63, "F15": -0.62, "C16": 1.75, "F17": -0.63, "F18": -0.62, "F19": -0.65}, "work_function_eV": {"the_layer_alone": 5.2, "with_it": 5.42}, "wavenumbers_cm-1": "1287i 37 44 51 59 63 68 72 77 89 94 102 117 121 178 184 206 231 239 266 287 297 354 385 399 430 452 495 500 506 516 522 527 533 569 614 629 663 684 741 770 788 813 850 961 987 1005 1031 1065 1077 1092 1097 1122 1182 1206 2018 2059", "structure_Å": "Ir1 0.00 0.00 4.02; C2 0.64 1.71 4.41; O3 1.00 2.77 4.69; C4 1.68 -0.85 4.50; O5 2.64 -1.29 4.95; O6 -0.97 -1.75 4.06; C7 -2.26 -1.80 3.56; C8 -2.84 -0.41 3.32; H9 -4.64 -0.33 3.14; C10 -2.04 0.74 3.93; O11 -2.21 1.99 3.25; C12 -2.49 1.08 5.37; F13 -1.86 2.19 5.84; F14 -2.22 0.07 6.22; F15 -3.82 1.33 5.43; C16 -3.13 -2.74 4.41; F17 -2.59 -3.98 4.46; F18 -3.30 -2.32 5.67; F19 -4.37 -2.86 3.84; Si(l) 0.75 0.38 1.77; Si(l) -2.02 -2.68 1.71; Si(l) -3.28 -0.24 1.57; Si(l) -2.00 2.25 1.65"}}, "notes_on_the_results": {"doubts": ["Ir(hfac)(CO)2* moves an atom of the slab or the layer by 1.46 Å, so it doesn't simply lie on the face as that was cut.", "The top moves an atom of the slab or the layer by 1.41 Å, so it doesn't simply lie on the face as that was cut."]}, "run_times": ["a search for a fragment's layers with the learned potential PET-MAD (179 atoms): 1,794 s on 16 vCPUs (AMD EPYC).", "anneals by molecular dynamics, and relaxations with a learned potential, and not DFT (162 atoms): 103 s on one shared H100.", "relaxations with a learned potential, and not DFT (162 atoms): 1 s on one shared H100.", "rev-vdW-DF2 relaxation of a slab in our DFT code, 5 runs (162 atoms): 174 to 242 s each on 16 vCPUs (AMD EPYC, Intel Xeon).", "a run of our DFT code that needed more memory, 3 runs (162 to 181 atoms): 248 to 461 s each on 16 vCPUs (AMD EPYC, Intel Xeon).", "rev-vdW-DF2 single point on a slab in our DFT code, with a search for lower electronic states, 3 runs (162 to 181 atoms): 625 to 2,247 s each on 32 vCPUs (AMD EPYC, Intel Xeon).", "a search for a fragment's poses with the learned potential PET-MAD (181 atoms): 4,191 s on 16 vCPUs (Intel Xeon).", "a search for a step's saddles with the learned potential PET-MAD (181 atoms): 2,232 s on 16 vCPUs (AMD EPYC).", "rev-vdW-DF2 search for a saddle and its ends in our DFT code, with the learned potential PET-MAD choosing the steps (181 atoms): 1,724 s on 16 vCPUs (AMD EPYC).", "r²SCAN+rVV10 single point on a slab in our DFT code, with a search for lower electronic states, 2 runs (162 to 181 atoms): 712 to 754 s each on 16 vCPUs (AMD EPYC).", "optB88-vdW single point on a slab in our DFT code, with a search for lower electronic states, 2 runs (162 to 181 atoms): 249 to 271 s each on 16 vCPUs (AMD EPYC).", "RPBE single point on a slab in our DFT code, with a search for lower electronic states, 2 runs (162 to 181 atoms): 132 to 217 s each on 16 vCPUs (AMD EPYC).", "rev-vdW-DF2 single point on a slab in our DFT code, with a search for lower electronic states (162 atoms): 105 s on 16 vCPUs (AMD EPYC).", "rev-vdW-DF2 force constants of an adsorbate by finite differences in our DFT code, 4 runs (181 atoms): 1,459 to 2,173 s each on 16 vCPUs (AMD EPYC, Intel Xeon)."]}